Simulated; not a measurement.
{"material": "amorphous Pd₄₀Cu₂₀Ni₂₀P₂₀", "nominal_atomic_percent": {"Cu": 20.0, "Ni": 20.0, "P": 20.0, "Pd": 40.0}, "how_its_cells_were_made": "The learned potential PET-MAD-S 1.6 cooled 6 melts of about 100 atoms (starting temperature 1600 to 1700 K) at 18 K/ps, with its pressure corrected to DFT's, to 45% of their starting temperature, and then to 300 K in a few ps. VASP, in r²SCAN at one k-point, without spin, then relaxed each glass's atoms and volume at 0 K. So fast a quench leaves more disorder than a real glass has, and the composition may really crystallise or unmix.", "cell": "Number 4 of 6. One cell's values scatter about the glass's.", "atoms_in_the_cell": {"Cu": 20, "Ni": 20, "P": 20, "Pd": 40}, "structure": {"method": "A learned potential's quench, relaxed in r²SCAN by VASP.", "cubic_cell_side_angstrom": 10.975, "positions_angstrom": {"Cu": [[6.08, 4.79, 2.26], [1.76, 7.75, 6.9], [9.71, 9.69, 9.5], [8.77, 7.52, 10.83], [4.08, 7.81, 5.97], [7.7, 5.13, 0.14], [3.89, 10.4, 6.15], [4.72, 9.56, 3.94], [8.14, 6.13, 8.74], [9.14, 3.35, 1.13], [10.02, 3.72, 5.35], [8.51, 8.03, 6.79], [6.15, 4.36, 8.94], [7.15, 10.53, 10.7], [7.28, 6.96, 1.79], [9.18, 2.1, 7.1], [1.32, 10.35, 6.44], [7.61, 8.59, 8.99], [7.24, 1.68, 8.74], [5.67, 0.51, 1.58]], "Ni": [[4.69, 3.26, 7.06], [9.71, 8.42, 2.9], [6.53, 6.34, 6.95], [5.94, 0.89, 4.03], [3.26, 0.62, 3.85], [1.34, 5.57, 8.31], [4.18, 10.63, 10.78], [6.29, 1.27, 6.57], [2.3, 1.15, 9.95], [9.21, 5.73, 6.4], [3.62, 8.76, 8.17], [10.28, 5.53, 10.26], [1.97, 3.36, 1.44], [0.97, 6.64, 3.18], [3.11, 8.03, 2.29], [2.52, 1.04, 1.48], [0.09, 3.89, 3.06], [10.91, 1.66, 1.53], [5.91, 3.27, 4.6], [1.85, 9.84, 0.86]], "P": [[2.02, 7.36, 9.2], [2.75, 4.31, 7.08], [10.15, 5.75, 4.25], [2.88, 6.79, 4.27], [0.82, 8.6, 2.29], [4.47, 1.69, 5.48], [3.62, 2.51, 0.22], [5.59, 7.94, 8.09], [0.39, 0.52, 10.63], [6.54, 5.33, 5.04], [10.17, 5.02, 8.16], [6.89, 2.51, 2.71], [3.5, 10.88, 8.64], [7.43, 10.89, 5.35], [4.79, 6.63, 1.27], [8.08, 9.13, 1.4], [3.71, 10.24, 2.0], [1.36, 2.01, 3.17], [10.37, 9.49, 7.19], [0.23, 4.51, 0.95]], "Pd": [[1.33, 5.36, 5.44], [7.35, 3.84, 6.72], [2.77, 3.64, 9.28], [6.28, 9.0, 6.06], [9.68, 5.98, 1.88], [9.11, 1.17, 10.39], [8.26, 0.78, 2.05], [9.64, 10.26, 5.05], [8.31, 10.66, 7.51], [0.54, 3.34, 7.35], [8.69, 3.63, 9.27], [10.48, 7.46, 8.41], [0.26, 2.94, 10.19], [5.74, 10.35, 8.5], [0.62, 10.74, 3.23], [6.76, 2.62, 0.34], [0.37, 7.74, 0.16], [3.58, 8.04, 10.71], [10.7, 7.79, 5.35], [5.36, 7.04, 3.65], [6.06, 6.91, 10.19], [2.66, 1.51, 7.17], [2.2, 8.97, 4.55], [8.21, 4.32, 3.56], [5.64, 8.93, 1.33], [4.87, 1.88, 9.35], [4.0, 6.06, 8.26], [4.73, 4.58, 0.11], [1.45, 9.64, 9.25], [2.74, 3.07, 4.69], [4.23, 5.26, 5.46], [2.05, 5.67, 0.06], [7.29, 9.49, 3.53], [8.46, 1.81, 4.62], [0.03, 0.77, 8.2], [0.35, 1.57, 5.24], [10.13, 10.06, 0.99], [4.49, 2.65, 2.41], [3.33, 5.29, 2.56], [8.06, 6.98, 4.42]]}}, "density": {"method": "The volume that VASP's r²SCAN gave after the learned potential's quench.", "known_error": "Against 31 measured amorphous metals it was 3% high on average, and its root-mean-square error in a change was 9%.", "g_per_cm3": 9.2}, "resistivity": {"method": "Calculated by the Kubo–Greenwood formula, in r²SCAN without spin, by our plane-wave PAW DFT code, at 500 eV on a shifted 3×3×3 mesh. The formula's delta function is broadened to a half-width of 0.1 eV at 1/e of its height. The conductivity is averaged over the axes. The structure is VASP's relaxed one, with no thermal motion, so the temperature enters only by the Fermi function. Spin–orbit coupling, localisation beyond the cell, and a real sample's impurities, voids and surfaces are left out.", "known_error": "It narrowly missed our bar on 93 measured amorphous metals with under 40% of Mn, Fe and Co. It was about 10% low on average, and the root-mean-square error of the logarithm was 26% (32% among films), against 53% for one constant. By a split made afterwards, the 71 that are based on transition metals give 21% against 28%, with 83% of clearly different pairs in the right order, where our bar is 85%. All ten that measure over 300 µΩ cm came out at 0.4 to 0.7 of that. Only one of the 93 held nitrogen, and none was a boride or phosphide of an early transition metal.", "at_300_k_microohm_cm": 150.0, "at_other_broadenings_microohm_cm": {"0.05 eV": 158.0, "0.2 eV": 148.0, "0.4 eV": 154.0}, "notes_on_the_results": {"cautions": ["Among the checked alloys that were calculated at 100 to 200 µΩ cm, one constant did as well as this method (22%), so a small difference from another such alloy may not be real."]}}, "density_of_states": {"method": "Our sums over the same levels, in r²SCAN without spin, by our plane-wave PAW DFT code, each broadened by exp(−x²/s²) with s = 0.15 eV, and counting both spins.", "known_error": "It wasn't checked against measurements. A measured Sommerfeld coefficient is larger than the bare one, by the electrons' coupling to vibrations and spins.", "at_the_fermi_level_per_ev_and_atom": 0.41}, "run_times": ["r²SCAN ground state and Kubo–Greenwood sums in our DFT code (100 atoms): 244 s on 16 vCPUs (AMD EPYC)."]}